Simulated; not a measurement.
{"formula": "C18H28Br2O2", "space_group": "P-1", "property": "band gap", "method": {"name": "HSE06, without phonons or spin–orbit coupling, but for the values that name the coupling", "program": "dft", "known_error": "In our tests on crystals of molecules or rare-gas atoms, HSE06's gap was 2 to 4.6 eV narrower than our G₀W₀'s and 3.8 narrower than one measured band gap, though 0.3 above one edge of absorption."}, "notes": ["Coordinates of k are in the reciprocal axes of the conventional cell."], "structure": {"cell": {"a": 6.729, "b": 7.939, "c": 9.62, "alpha": 109.57, "beta": 107.35, "gamma": 95.96}, "sites": [["C", "2i", 0.0267, 0.0001, 0.3647], ["C", "2i", 0.0791, 0.5212, 0.2341], ["C", "2i", 0.1034, 0.566, 0.7314], ["C", "2i", 0.1638, 0.097, 0.6451], ["C", "2i", 0.194, 0.099, 0.5082], ["C", "2i", 0.2746, 0.6248, 0.3831], ["C", "2i", 0.3013, 0.6692, 0.8783], ["C", "2i", 0.4515, 0.7173, 0.3488], ["C", "2i", 0.4717, 0.7751, 0.8456], ["H", "2i", 0.0249, 0.6144, 0.176], ["H", "2i", 0.0488, 0.6605, 0.6752], ["H", "2i", 0.1227, 0.4136, 0.1496], ["H", "2i", 0.1452, 0.4598, 0.6446], ["H", "2i", 0.2309, 0.7284, 0.4701], ["H", "2i", 0.255, 0.7642, 0.9693], ["H", "2i", 0.2872, 0.1716, 0.7597], ["H", "2i", 0.3335, 0.5293, 0.4368], ["H", "2i", 0.3662, 0.5716, 0.9277], ["H", "2i", 0.4001, 0.818, 0.2991], ["H", "2i", 0.3853, 0.1545, 0.0491], ["H", "2i", 0.4113, 0.8787, 0.8039], ["H", "2i", 0.4792, 0.3145, 0.2462], ["H", "2i", 0.5027, 0.6159, 0.2652], ["O", "2i", 0.3721, 0.1902, 0.5048], ["Br", "2i", 0.0659, -0.0039, 0.1772]], "relaxed_in": "r²SCAN+rVV10", "starting_structure": "a measured one from the Crystallography Open Database"}, "values": {"band_gap_eV": 4.29, "gap_type": "indirect", "valence_top_at": "zone-boundary point k = (0, 0.5, 0)", "conduction_bottom_at": "zone-boundary point k = (0.5, 0, 0)", "least_direct_gap_eV": 4.36, "least_direct_gap_at": "zone-boundary point k = (0, 0.5, 0)", "band_gap_with_spin_orbit_eV": 4.29}, "ground_state": {"method": "r²SCAN+rVV10", "program": "dft", "energy_above_hull_meV_per_atom": 129, "band_gap_eV": 3.48, "magnetic_order": "none"}, "notes_on_the_results": {"notes": ["Spin–orbit coupling doesn't change the gap in r²SCAN on this structure, and so is taken not to change HSE06's."]}, "run_times": {"this_property": ["HSE06 single point with band energies (50 atoms, 12 k-points, bands at 4 k-points): 21 s on 16 vCPUs (AMD EPYC).", "r²SCAN single point, 2 runs (50 atoms): 9 s (36 k-points) and 18 s (112 k-points) on 16 vCPUs (AMD EPYC).", "r²SCAN single point with band energies, 3 runs (50 atoms, 36 k-points): from 10 s (bands at 15 k-points) to 17 s (bands at 93 k-points) on 16 vCPUs (AMD EPYC), summing to 43 s.", "r²SCAN+SOC single point with band energies (50 atoms, 36 k-points, with a search for the band edges over many further k-points): 21 s on 16 vCPUs (AMD EPYC).", "Together these used 30 vCPU-minutes.", "Of these, the runs added for a study of the band edges with spin–orbit coupling (methods run: r²SCAN, r²SCAN+SOC) used 24 vCPU-minutes.", "A calculation may also rest on runs that weren't added for it."]}}